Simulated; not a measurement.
{"series": "The resistivity of foreign atoms between the sites of Al3Ni", "what_changes": "the foreign element", "about": "These values are gathered from the members' own records, and the series may have further members that aren't given here. A pair of members is compared in the methods that have both. The methods disagree on it if two put it in opposite orders, each by more than any stated margin, and it's otherwise too close to tell if one is within that margin. Signs are counted likewise. A percentage is null where the mean size is within the margin. Agreement between methods doesn't show that they're right.", "quantities": [{"quantity": "the added resistivity in the dilute limit, in µΩ·cm per at.%, as a mean over directions", "methods_and_checks": ["The cold residual resistivity of a lone relaxed defect, by plane-wave PAW DFT, with no spin–orbit coupling. This method passed its lab check on elemental metals. The main method differed from the measured residual resistivities of 67 solutes and vacancies, in 12 elemental metals, by 30% on average, where our limit for passing is 35%. The 6 vacancies were off by a factor of 1.6 on average (5 too high), and the 12 solutes in cobalt by a factor of 1.6 on average (11 too low). The worst was a magnetic solute, too low by a factor of 4.9 in r²SCAN, but within a quarter in three other functionals. The main method differed from 6 less certain values, among them Ru's only two, by a factor of 2.3 on average. We found no measurement for Rh, Ir or a compound."], "members": [{"member": "C", "r²SCAN": 36.0, "PBEsol": 34.4, "RPBE": 34.2, "LAK": 36.7}, {"member": "N", "r²SCAN": 28.6, "PBEsol": 27.9, "RPBE": 28.0, "LAK": 29.0}, {"member": "O", "r²SCAN": 27.0, "PBEsol": 25.8, "RPBE": 25.6, "LAK": 27.5}, {"member": "Cl", "note": "A host atom has moved 0.74 Å from its site, so the name says only how the defect began, and the method is less reliable for it.", "r²SCAN": 34.5, "PBEsol": 33.3, "RPBE": 33.0, "LAK": 35.0}], "agreement": {"margin": 0.1, "all methods": {"on_each_member's_sign": {"agree": 4, "disagree": 0}, "on_each_pair's_order": {"agree": 6, "disagree": 0}}, "PBEsol against r²SCAN": {"on_each_member's_sign": {"agree": 4, "disagree": 0}, "on_each_pair's_order": {"agree": 6, "disagree": 0}, "mean_difference": -1.18, "mean_absolute_difference_as_percent_of_the_mean_size": 3.7, "mean_absolute_difference_in_changes_between_members_as_percent_of_their_mean_size": 8.2}, "RPBE against r²SCAN": {"on_each_member's_sign": {"agree": 4, "disagree": 0}, "on_each_pair's_order": {"agree": 6, "disagree": 0}, "mean_difference": -1.32, "mean_absolute_difference_as_percent_of_the_mean_size": 4.2, "mean_absolute_difference_in_changes_between_members_as_percent_of_their_mean_size": 11.2}, "LAK against r²SCAN": {"on_each_member's_sign": {"agree": 4, "disagree": 0}, "on_each_pair's_order": {"agree": 6, "disagree": 0}, "mean_difference": 0.525, "mean_absolute_difference_as_percent_of_the_mean_size": 1.7, "mean_absolute_difference_in_changes_between_members_as_percent_of_their_mean_size": 2.7}}}]}